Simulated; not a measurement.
{"formula": "HoAu2", "space_group": "I4/mmm", "property": "relaxed structure and ground state", "method": {"name": "vdW-DF2", "program": "VASP 6.6.1", "in_general": "The crystal is relaxed with density functional theory in VASP, a plane-wave PAW code, using vdW-DF2, a nonlocal van der Waals functional, with spin. DFT starts from a learned potential's guess (PET-MAD or PET-OMat) where that lies near the starting structure, and from the starting structure too where the guess goes far. A few collinear magnetic orders are tried wherever a moment survives, and the relaxation keeps the starting symmetry unless such an order lowers it. All this is at 0 K, for perfectly ordered crystals, without zero-point energy, spin–orbit coupling or a Hubbard U. VASP gives the energies, forces and stresses, and our own optimiser moves the atoms and the cell, with the stress corrected for the finite cutoff.", "caveats": ["Holding 4f in the core can leave false steps in formation energy against La and Lu, which keep it in the valence. We haven't measured them in vdW-DF2. A frozen 4f shell overstates the lanthanides' contraction. In our r²SCAN tests against measured cells, insulators' volumes were typically 2% too large with Pr or Nd and 1 to 2% too small with Dy to Tm, against 0.5% too large with Y, La or Lu.", "Our PAW files hold the 4f electrons of Ho in the core, as those of a trivalent ion, so its 4f moments and levels are left out unless a method treats that shell by name."]}, "notes": ["Ho is calculated as trivalent, with its 4f electrons held in the core, so their moment and levels are left out.", "Holding 4f in the core can leave false steps in formation energy against La and Lu, which keep it in the valence. We haven't measured them in vdW-DF2. A frozen 4f shell overstates the lanthanides' contraction. In our r²SCAN tests against measured cells, insulators' volumes were typically 2% too large with Pr or Nd and 1 to 2% too small with Dy to Tm, against 0.5% too large with Y, La or Lu."], "structure": {"cell": {"a": 3.867, "c": 9.302}, "sites": [["Ho", "2a", 0, 0, 0], ["Au", "4e", 0, 0, 0.3383]], "relaxed_in": "vdW-DF2", "starting_structure": "a measured one from the Crystallography Open Database", "before_relaxation": {"space_group": "I4/mmm", "cell": {"a": 3.677, "c": 8.94}, "sites": [["Ho", "2a", 0, 0, 0], ["Au", "4e", 0, 0, 0.333]]}}, "values": {"volume_Å3_per_atom": 23.19, "density_g_per_cm3": 13.34, "formation_energy_eV_per_atom": -0.958, "band_gap_eV": 0.0, "magnetic_order_without_4f_moments": "none"}, "measured": ["Measured at an unlisted temperature: a = 3.677 Å and c = 8.940 Å (Atoji, The Journal of Chemical Physics, 1972; COD 1510419). The relaxed volume is 15.1% larger. In the measured cell, the relaxed fractional coordinates put every atom within 0.05 Å of its measured place."], "notes_on_the_results": {"notes": ["Relaxed HoAu₂: space group I4/mmm, 3 atoms in the primitive cell, 23.19 Å³ per atom, 13.34 g/cm³", "Neighbours: Ho has 10 Au (8 at 3.12 and 2 at 3.15 Å). Au has 5 Au (1 at 3.01 and 4 at 3.19 Å) and 5 Ho (4 at 3.12 and 1 at 3.15 Å). The shortest Ho–Ho distance is 3.87 Å.", "Formation energy: −0.958 eV per atom, from hcp Ho (space group P6_3/mmc) and fcc Au (space group Fm-3m).", "Magnetism: no moments. No lower state came from starting with parallel spins. Ho's 4f moment is left out, since its 4f electrons are held in the core.", "Band gap (vdW-DF2): none, so it is a metal. The density of states at the Fermi level, averaged over about 0.1 eV, is 0.43 per eV per atom."]}, "run_times": {"this_calculation": ["VASP, vdW-DF2 single point, 3 runs (3 atoms, light settings): from 20 s (75 k-points, spin-polarised) to 30 s (400 k-points, spin-polarised) on 16 vCPUs (AMD EPYC), summing to 74 s.", "The learned potential PET-OMat, finite-difference Hessian to precondition DFT's relaxation, 2 runs (3 atoms): 9 to 10 s each on 4 vCPUs (AMD EPYC).", "VASP, vdW-DF2 relaxation, 2 runs (3 atoms, 4 steps): 90 s (288 k-points) and 2.5 min (1,600 k-points) on 16 vCPUs.", "VASP, vdW-DF2 single point with band energies (3 atoms, 600 k-points, bands at 153 k-points): 43 s on 16 vCPUs (Intel Xeon).", "Together these used 96 vCPU-minutes."]}}